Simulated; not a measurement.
{"material": "amorphous Zr₅₄Ta₄₆ oxide", "family": "optical oxide films and glasses", "design": {"base": "Ta", "second": "Zr", "second_percent": 54, "third": null, "third_percent": 0, "fourth": null, "fourth_percent": 0}, "nominal_atomic_percent": {"O": 69.04, "Ta": 14.24, "Zr": 16.72}, "method": "One cell of this glass, which learned potentials quenched from the melt and DFT then relaxed. One cell's values scatter about the glass's. Springs kept the hot anions from pairing. So fast a quench leaves more disorder than a real glass has, and the composition may really crystallise or unmix. VASP then calculated the cells in r²SCAN+rVV10 at one k-point, without spin. A cell counts as relaxed if no force is over 0.15 eV/Å. A learned potential proposes how the ions follow a strain or a field, and directions in which it slides are pinned. That can leave one cell's modulus a fifth too high. The moduli are Voigt's averages, an upper bound. Neighbours are counted within 1.32 times the cation's usual distance to its three nearest anions, and their means are over the cations. The mean bond length averages each kind of bond's median. The formation energy is from the elements' crystals and molecules, whose runs had their own cutoff and k-meshes, with no correction. The electrons' responses are plain r²SCAN's. The spectrum is of independent electrons on a finer mesh, with the empty bands raised by HSE06's shift. Tauc's line is fitted where α is 30,000 to 200,000 per cm, and no gap is given where it ends well below the cells' lowest transitions. The index is at 633 nm, from ε∞ in a finite field, with that spectrum's dispersion.", "check_against_measurements": {"summary": "Against measurements on dense films and bulk glasses of oxides and oxynitrides, this method's mean error, and its root-mean-square error in a change, were: density 1% low and 5% (45 cases); Young's modulus 18% low and 21% (29 cases); index 1% high and 3% (34 cases); dielectric constant κ 3% low and 37% (76 cases); Tauc gap 13% low and 23% (31 cases, and 1 with no value). Over amorphous materials of all sorts, they were 1% high and 2% for 50 bond lengths, and 1% high and 13% for 53 coordination numbers. No formation energy or thermal conductivity was compared.", "properties": {"density": {"bar": "met", "least_change_taken_as_resolved": "12%"}, "Young's modulus": {"bar": "missed, with an error in a change of 21% (23% among films), against a bar of 11% and 64% for predicting no change", "least_change_taken_as_resolved": "26%"}, "refractive index": {"bar": "missed, with an error in a change of 4.1% among films, against a bar of 3.5% and 19% for predicting no change", "least_change_taken_as_resolved": "7%"}, "dielectric constant κ": {"bar": "missed, with an error in a change of 37% (45% among films), against a bar of 15% and 90% for predicting no change", "least_change_taken_as_resolved": "57%"}, "Tauc gap": {"bar": "missed, with an error in a change of 23%, against a bar of 9% and 39% for predicting no change", "least_change_taken_as_resolved": "26%"}, "mean bond length": {"bar": "missed, with an error in a change of 2.7% among films, against a bar of 2% and 22% for predicting no change", "least_change_taken_as_resolved": "4%"}, "mean coordination number": {"bar": "missed, with an error in a change of 13% (15% among films), against a bar of 10% and 69% for predicting no change", "least_change_taken_as_resolved": "17%"}}}, "known_limit": "In the comparison with measurements, five of nine films with much La or Zr had a calculated κ of 1.6 to 1.8 times the measured one, though two of LaLuO₃ had a third too little. So a rise in κ that comes from adding either may not be real.", "atoms_in_the_cell": {"O": 67, "Ta": 14, "Zr": 16}, "density_g_per_cm3": 6.849, "youngs_modulus_gpa": 119.902, "mean_coordination": 6.4, "mean_bond_length_angstrom": 2.075, "formation_energy_ev_per_atom": -3.353, "static_dielectric_constant": 23.286, "refractive_index": 2.178, "tauc_gap_ev": 4.876, "bulk_modulus_gpa": 98.132, "shear_modulus_gpa": 46.246, "electronic_dielectric_constant": 4.564, "hse06_gap_between_levels_at_gamma_ev": 4.843, "failures": [], "structure_from_the_learned_potential": {"cubic_cell_side_angstrom": 10.768, "positions_angstrom": {"O": [[4.15, 0.124, 2.367], [0.876, 9.935, 10.679], [6.238, 0.374, 10.103], [6.581, 0.919, 2.253], [0.808, 1.612, 1.091], [8.777, 9.64, 4.74], [8.16, 4.978, 10.295], [4.323, 2.908, 0.865], [2.04, 5.121, 5.545], [2.591, 8.764, 1.477], [0.282, 10.13, 8.22], [6.397, 4.957, 1.922], [8.732, 2.996, 1.717], [7.892, 8.141, 6.498], [4.485, 6.277, 5.604], [5.457, 8.482, 6.018], [9.001, 6.091, 3.25], [5.042, 4.985, 10.222], [8.317, 10.716, 7.202], [5.509, 4.702, 7.537], [4.615, 6.879, 8.145], [7.081, 8.184, 3.221], [10.673, 7.579, 7.656], [8.911, 7.006, 0.671], [0.281, 10.457, 5.634], [2.307, 7.331, 6.95], [1.35, 2.524, 9.541], [1.192, 2.578, 6.461], [3.074, 9.746, 5.726], [1.2, 3.295, 3.489], [4.089, 6.552, 1.258], [4.532, 2.491, 8.734], [5.329, 0.822, 7.012], [6.281, 2.423, 5.134], [3.378, 9.123, 9.308], [1.393, 10.737, 3.264], [4.542, 3.468, 3.305], [4.274, 8.249, 3.462], [10.146, 9.156, 2.466], [6.549, 7.34, 9.842], [3.175, 0.988, 10.464], [10.617, 4.477, 1.258], [3.206, 1.755, 4.562], [2.723, 0.636, 7.794], [9.317, 0.497, 10.714], [10.68, 5.135, 9.401], [2.408, 4.261, 8.448], [2.411, 6.733, 9.797], [1.126, 6.614, 1.717], [5.91, 10.518, 4.402], [10.638, 5.062, 6.796], [7.134, 2.971, 7.908], [10.198, 7.573, 5.143], [1.987, 7.407, 4.364], [3.165, 5.272, 3.051], [8.699, 8.764, 9.361], [5.284, 8.94, 0.486], [3.931, 3.602, 6.08], [9.804, 1.397, 3.35], [7.699, 9.657, 0.983], [6.795, 2.934, 10.49], [2.489, 4.446, 0.397], [7.187, 6.1, 5.138], [7.724, 5.765, 8.058], [5.928, 9.491, 8.298], [9.997, 2.323, 8.385], [0.135, 7.562, 10.233]], "Ta": [[10.329, 10.458, 3.818], [1.093, 5.682, 0.054], [0.721, 6.581, 6.064], [2.698, 7.233, 2.557], [3.742, 8.077, 5.282], [3.23, 2.921, 10.022], [4.597, 4.646, 1.612], [10.659, 2.774, 2.176], [6.671, 4.329, 9.25], [2.862, 3.771, 4.385], [6.879, 9.213, 9.965], [8.284, 7.396, 4.402], [5.614, 2.742, 6.816], [0.533, 3.552, 7.903]], "Zr": [[6.66, 10.121, 6.279], [2.083, 0.713, 5.965], [5.94, 9.588, 2.369], [0.144, 0.884, 9.602], [3.533, 5.409, 7.216], [7.56, 1.372, 0.593], [2.362, 10.722, 1.473], [9.067, 6.605, 9.362], [5.147, 1.489, 3.628], [4.442, 7.347, 10.104], [9.64, 9.357, 6.805], [9.744, 8.992, 0.562], [1.447, 8.542, 9.0], [6.322, 6.713, 6.841], [8.435, 5.142, 1.587], [4.391, 0.167, 8.837]]}}, "structure_relaxed_by_dft": {"cubic_cell_side_angstrom": 10.709, "positions_angstrom": {"O": [[4.137, 0.108, 2.284], [0.86, 9.835, 10.683], [6.101, 0.339, 10.079], [6.556, 0.905, 2.231], [0.831, 1.572, 1.143], [8.575, 9.652, 4.816], [8.137, 4.956, 10.25], [4.314, 2.861, 0.852], [2.046, 5.176, 5.551], [2.603, 8.666, 1.435], [0.387, 10.001, 8.203], [6.324, 4.929, 1.941], [8.623, 3.001, 1.725], [7.895, 8.098, 6.585], [4.455, 6.292, 5.577], [5.512, 8.449, 5.927], [8.978, 6.068, 3.269], [5.063, 5.019, 10.149], [8.235, 0.005, 7.273], [5.499, 4.695, 7.504], [4.557, 6.911, 8.062], [7.06, 8.132, 3.163], [10.556, 7.47, 7.656], [8.795, 7.013, 0.65], [0.199, 10.466, 5.665], [2.25, 7.319, 6.973], [1.223, 2.717, 9.619], [1.382, 2.758, 6.188], [3.087, 9.725, 5.884], [1.084, 3.289, 3.485], [4.072, 6.491, 1.313], [4.54, 2.474, 8.712], [5.221, 0.812, 6.915], [6.278, 2.363, 5.089], [3.386, 9.092, 9.274], [1.329, 10.566, 3.293], [4.442, 3.44, 3.343], [4.242, 8.236, 3.448], [9.931, 9.019, 2.529], [6.617, 7.283, 9.468], [3.002, 0.985, 10.392], [10.536, 4.419, 1.176], [3.155, 1.681, 4.528], [2.559, 0.822, 7.86], [9.336, 0.62, 10.549], [10.65, 5.085, 9.249], [2.458, 4.164, 8.351], [2.446, 6.626, 9.735], [1.093, 6.547, 1.722], [5.814, 10.441, 4.329], [10.528, 5.009, 6.665], [7.132, 2.919, 7.836], [10.142, 7.662, 5.121], [1.969, 7.443, 4.38], [3.062, 5.221, 3.095], [8.726, 8.774, 9.284], [5.409, 8.702, 0.451], [3.951, 3.609, 6.032], [9.68, 1.31, 3.276], [7.699, 9.698, 0.896], [6.77, 2.888, 10.403], [2.544, 4.442, 0.439], [7.127, 6.114, 5.151], [7.796, 5.596, 7.939], [5.892, 9.485, 8.195], [10.185, 2.123, 8.057], [0.157, 7.444, 10.203]], "Ta": [[10.202, 10.345, 3.846], [1.053, 5.603, 0.06], [0.679, 6.585, 6.04], [2.665, 7.169, 2.575], [3.757, 8.083, 5.275], [3.183, 2.896, 9.969], [4.502, 4.582, 1.683], [10.548, 2.733, 2.168], [6.674, 4.292, 9.182], [2.735, 3.691, 4.465], [6.86, 9.18, 9.823], [8.236, 7.385, 4.404], [5.602, 2.723, 6.766], [0.593, 3.558, 7.771]], "Zr": [[6.668, 10.101, 6.18], [2.021, 0.715, 5.985], [5.933, 9.538, 2.328], [0.344, 0.884, 9.574], [3.519, 5.419, 7.16], [7.56, 1.352, 0.576], [2.316, 10.616, 1.5], [9.01, 6.575, 9.25], [5.094, 1.48, 3.578], [4.476, 7.188, 10.059], [9.565, 9.358, 6.918], [9.699, 8.921, 0.574], [1.503, 8.406, 8.947], [6.334, 6.708, 6.916], [8.334, 5.145, 1.602], [4.34, 0.186, 8.758]]}}, "run_times": ["melt and quench on the learned potential PET-MAD-S 1.6 (with VASP's single points, to correct its pressure), 6 runs (97 to 100 atoms): 4,571 to 6,487 s each on 4 vCPUs (AMD EPYC, Intel Xeon).", "r²SCAN+rVV10 relaxation in VASP, 6 runs (97 to 100 atoms): 451 to 1,132 s each on 16 vCPUs (AMD EPYC, Intel Xeon).", "r²SCAN response to a field in VASP, 4 runs (97 to 100 atoms): 1,286 to 4,503 s each on 16 vCPUs (AMD EPYC, Intel Xeon).", "r²SCAN+rVV10 force constants in VASP, 4 runs (97 to 100 atoms): 523 to 676 s each on 16 vCPUs (AMD EPYC, Intel Xeon).", "r²SCAN+rVV10 elastic constants in VASP, 5 runs (97 to 100 atoms): 746 to 2,002 s each on 16 vCPUs (AMD EPYC, Intel Xeon).", "HSE06 levels in VASP, 4 runs (97 to 100 atoms): 162 to 438 s each on 16 vCPUs (AMD EPYC, Intel Xeon).", "r²SCAN optical spectrum in VASP, 4 runs (97 to 100 atoms): 842 to 1,403 s each on 16 vCPUs (AMD EPYC, Intel Xeon).", "r²SCAN response to a field in VASP (again, by damped steps, as the Born charges had missed their sum rule) (100 atoms): 2,277 s on 16 vCPUs (Intel Xeon).", "r²SCAN+rVV10 elastic constants in VASP, with no result: 1,248 s on 16 vCPUs (AMD EPYC)."]}